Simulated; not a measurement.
{"step": "cyclo[CH2CH2CH2CH2CHCH]* → cyclo[CH2CH2CH2CHCHCH]* + H*", "face": "tetragonal MoSi₂(112)", "about": "Part of a network of reactions for the thermal atomic layer deposition of MoSi2 on itself. The slab was cut from the crystal at rev-vdW-DF2's lattice (a = 3.215, c = 7.867 Å), and is 8.3 Å thick, with its lowest 57% of atoms held and Si outermost. In rev-vdW-DF2 it had the lowest surface energy of 19 endings of 9 low-index faces that aren't polar, each in its smallest cell, at chemical potentials midway between those of the film's equilibria with its two neighbouring solids. In rev-vdW-DF2's tests of this slab with Cl, CO and an adatom, a finer k-mesh than the energies' moved an energy of adsorption by up to 0.02 eV (1.8%), a wider cell (where the site was the same) by 0.03 eV (2.3%), and more held layers by 0.09 eV (7.4%), where the percentages are of those energies' mean size. Its outer atoms shift off their symmetric places, in patterns that lie within 0.02 eV a cell of one another. The film is taken to be this form of the crystal, though it may grow in another, or be amorphous.", "method": "Plane-wave PAW DFT in our DFT code. rev-vdW-DF2 made the structures and vibrations, from starts that learned potentials proposed, and r²SCAN+rVV10, optB88-vdW and RPBE are single points on those structures. optB88-vdW is close kin to rev-vdW-DF2, so their agreement shows little, and RPBE has no dispersion, so it binds large fragments too weakly. A star marks what is adsorbed. Each fragment is alone in its cell on a clean face, where a film that grows is crowded and rough. Energies are electronic, with no zero-point energy unless they say so. The slab is Mo24Si60, with its lowest 48 atoms held, in a cell of 1.24 nm² by 27.5 Å, with a dipole correction. Its k-mesh is 2×2 shifted for structures and 3×3 for energies, which are extrapolated from a Gaussian smearing of 0.2 eV. Each energy had a search for lower electronic states. rev-vdW-DF2's also tested for a magnet, and the other methods have spin only where it found one. Wavenumbers are with the slab held still, so by the reduced mass the stretch of a bond to one of its atoms is too low, by up to about half where that atom is much the lighter. Reactants and products are each at their lowest found, and apart, from runs that aren't among those timed here. Free molecules and solids were relaxed in rev-vdW-DF2 too, in cells and meshes of their own, and each method has one cutoff for them and the slab. Atoms count as bonded within 1.22 times the sum of their covalent radii plus 0.1 Å, and hollows of different stacking aren't told apart.", "search": "The learned potential PET-MAD began 18 scans and 40 guesses with the bonds half made, and refined the lowest, which it also tried at 24 other places. Another learned potential climbed from 32 copies of the lowest tops. DFT tried 4 of the lowest paths, and a lower one may exist. Moves between sites and conformers are taken to be faster than the step. One calculator jumped between all these structures, which is the likely cause of any warning on its trajectory's energy.", "known_errors": ["Against 15 barriers of small molecules on Ru, Rh, Ir and NiAl, derived from measurements (three are those of functionals that match molecular beams, one of them RPBE), the mean absolute error was 0.41 eV (46% of the mean size) in rev-vdW-DF2, 0.50 (55%) in r²SCAN+rVV10, 0.35 (39%) in optB88-vdW and 0.16 (18%) in RPBE. On average rev-vdW-DF2 put the 7 from the gas 0.56 eV (77%) too low, the 5 splittings on the surface 0.29 eV (31%) too low and the 3 recombinations 0.28 eV (22%) too high. In rev-vdW-DF2, 29 differences between them of over 0.2 eV (0.87 on average) were 58% off, and 86% had the right sign. So rev-vdW-DF2 missed our pass mark (0.2 eV and 25%, with differences under 50% off and 85% right in sign). RPBE met it. Trends between faces are barely tested. No measured case had a halogen, a precursor or a large ligand, or was on Mo or a silicide.", "A random 162 steps were searched again on PET-MAD alone, about three times as hard and from another seed. In rev-vdW-DF2 its top was over 0.1 eV lower (about 14% of a typical barrier) in 24, and that much higher in 11. Only 10 of the lower ones were converged saddles that lead to the products, and those were at most 0.5 eV lower.", "As a test of the program alone, VASP made r²SCAN+rVV10 single points on the same structures for 1099 steps of smaller fragments without spin. Its barriers differed from our DFT code's by a mean 0.004 eV (0.6% of their mean size), and by at most 0.03."], "outcome": "The top is a saddle that was converged on DFT's forces, with a negative curvature along its mode. DFT relaxations from its two sides gave the structures before and after it. Those could stop at 0.05 eV/Å, so either may be a shelf and no true minimum.", "top_above_the_reactants_eV": {"rev-vdW-DF2": 0.79, "r²SCAN+rVV10": 0.92, "optB88-vdW": 0.8, "RPBE": 0.73, "range": "0.19 eV, 23% of their mean size (0.13 eV without RPBE)"}, "top_above_the_free_molecule_eV": {"rev-vdW-DF2": -0.49, "r²SCAN+rVV10": -0.53, "optB88-vdW": -0.5, "RPBE": 0.46, "range": "0.99 eV, 200% of their mean size (0.04 eV without RPBE)", "signs": "differ, but only by RPBE's"}, "reaction_energy_eV": {"rev-vdW-DF2": -0.17, "r²SCAN+rVV10": -0.15, "optB88-vdW": -0.17, "RPBE": -0.06, "range": "0.11 eV, 80% of their mean size (0.02 eV without RPBE)", "signs": "agree"}, "rates": {"about": "By transition-state theory, at kT/h over the highest in free energy of the top and the two sides, with no tunnelling, diffusion or count of equivalent paths. Where two fragments meet, a constant is per site, and is to be multiplied by both coverages. The adsorbate's atoms vibrate harmonically on a rigid slab, with imaginary modes and those under 50 cm⁻¹ raised to that, which understates the entropy of what is loosely bound.", "°C": [200, 300, 400], "forward": {"rev-vdW-DF2_zero_point_change_to_the_top_eV": -0.18, "rev-vdW-DF2_prefactor_over_the_top_at_300_°C_per_s": "1.9e+13", "log10_rate_constant_per_s": {"rev-vdW-DF2": [6.7, 8.0, 8.8], "r²SCAN+rVV10": [5.3, 6.8, 7.8], "optB88-vdW": [6.6, 7.9, 8.8], "RPBE": [7.4, 8.5, 9.3], "range": [2.1, 1.7, 1.5], "range_without_RPBE": [1.4, 1.2, 1.0]}}, "backward": {"rev-vdW-DF2_zero_point_change_to_the_top_eV": -0.05, "rev-vdW-DF2_prefactor_over_the_top_at_300_°C_per_s": "5.9e+13", "log10_rate_constant_per_s": {"rev-vdW-DF2": [4.1, 5.8, 7.1], "r²SCAN+rVV10": [2.8, 4.8, 6.2], "optB88-vdW": [3.9, 5.7, 7.0], "RPBE": [5.9, 7.3, 8.3], "range": [3.1, 2.5, 2.1], "range_without_RPBE": [1.3, 1.0, 0.9]}}, "from_the_gas": {"about": "Of an ideal gas that is trapped at every collision, and then either leaves or takes this step, on 15 sites a nm².", "collisions_per_site_and_s_at_10_Pa": [8900.0, 8100.0, 7500.0], "log10_chance_per_collision": {"rev-vdW-DF2": [0.0, -0.1, -0.3], "r²SCAN+rVV10": [0.0, 0.0, -0.2], "optB88-vdW": [0.0, -0.1, -0.3], "RPBE": [-8.5, -7.7, -7.2], "range": [8.5, 7.7, 7.0], "range_without_RPBE": [0.0, 0.1, 0.1]}}}, "in_rev-vdW-DF2": {"apart": {"cyclo[CH2CH2CH2CH2CHCH]*": "C to 1 Si (×2)", "cyclo[CH2CH2CH2CHCHCH]*": "C to 1 Si (×3)", "H*": "H to 1 Si"}, "along_the_path": {"before": {"eV_against_the_top_on_the_structures_mesh": -0.62, "parting_C14–H15_Å": 1.1, "bonded": "C to 1 Si (×2)"}, "top": {"eV_against_the_top_on_the_structures_mesh": 0.0, "parting_C14–H15_Å": 1.39, "bonded": "C to 1 Si; H to 1 Si"}, "after": {"eV_against_the_top_on_the_structures_mesh": -0.71, "parting_C14–H15_Å": 3.72, "bonded": "C to 1 Si; H to 1 Si"}}, "at_the_top": {"bonds_to_the_slab_Å": {"C3–Si(s)": [1.98], "H15–Si(s)": [1.71]}, "own_bonds_Å": {"C1–C3": 1.49, "C3–C5": 1.54, "C5–C8": 1.53, "C8–C11": 1.53, "C1–C14": 1.41, "C11–C14": 1.53, "C14–H15": 1.39}, "bader_charge_e": -0.74, "bader_charges_e": {"C1": -0.12, "C3": -0.53, "C5": 0.04, "C8": 0.06, "C11": 0.05, "C14": -0.04}, "work_function_eV": {"clean": 4.58, "with_it": 4.09}, "largest_move_of_a_slab_atom_Å": 0.29, "wavenumbers_cm-1": "750i 47 66 111 157 183 236 304 374 434 509 560 676 748 790 811 859 863 896 959 970 1023 1053 1071 1086 1108 1167 1192 1250 1266 1289 1306 1313 1323 1348 1421 1432 1438 1470 2895 2903 2907 2926 2967 2969 2972 2998 3051", "structure_Å": "C1 0.00 0.00 2.15; H2 -0.67 -0.86 2.07; C3 1.46 -0.28 2.05; H4 1.66 -1.28 2.48; C5 2.35 0.79 2.69; H6 3.32 0.33 2.98; H7 2.60 1.58 1.95; C8 1.67 1.46 3.88; H9 2.35 2.19 4.35; H10 1.41 0.71 4.65; C11 0.41 2.17 3.39; H12 0.71 3.00 2.72; H13 -0.14 2.64 4.22; C14 -0.53 1.21 2.66; H15 -0.98 2.03 1.64; H16 -1.54 1.11 3.08; Si(s) 1.88 -0.53 0.13; Si(s) -1.26 2.64 0.07"}}, "notes": ["No barrier was sought between the gas and its adsorbed state."], "run_times": ["a search for a fragment's poses with the learned potential PET-MAD (100 atoms): 791 s on 16 vCPUs (AMD EPYC).", "a search for a step's saddles with the learned potential PET-MAD (100 atoms): 1,131 s on 16 vCPUs (AMD EPYC).", "rev-vdW-DF2 search for a saddle and its ends in our DFT code, with the learned potential PET-MAD choosing the steps, 2 runs (100 atoms): 599 to 903 s each on 16 vCPUs (AMD EPYC).", "rev-vdW-DF2 relaxation of a slab in our DFT code (84 atoms): 23 s on 16 vCPUs (AMD EPYC).", "rev-vdW-DF2 single point on a slab in our DFT code, with a search for lower electronic states, 3 runs (84 to 100 atoms): 18 to 267 s each on 16 vCPUs (AMD EPYC).", "r²SCAN+rVV10 single point on a slab in our DFT code, with a search for lower electronic states, 2 runs (84 to 100 atoms): 123 to 230 s each on 16 vCPUs (AMD EPYC).", "optB88-vdW single point on a slab in our DFT code, with a search for lower electronic states, 2 runs (84 to 100 atoms): 34 to 60 s each on 16 vCPUs (AMD EPYC).", "RPBE single point on a slab in our DFT code, with a search for lower electronic states, 2 runs (84 to 100 atoms): 23 to 40 s each on 16 vCPUs (AMD EPYC).", "searches for saddles and their ends with a learned potential, and not DFT (100 atoms): 29 s on one shared H100.", "rev-vdW-DF2 force constants of an adsorbate by finite differences in our DFT code, 3 runs (100 atoms): 552 to 584 s each on 16 vCPUs (AMD EPYC)."]}